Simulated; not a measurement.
{"formula": "Y3Cu2CmO8", "space_group": "P4mm", "property": "electric field gradients and quadrupole couplings", "method": {"name": "r²SCAN+U (U = 3 eV on Cu)", "program": "dft", "known_error": "In our tests on 74 crystals, none a known magnet or with a U, 83 quadrupole couplings lay typically 10% from the measured ones, but small ones can be far off, and in four salts with nearly degenerate d orbitals Fe's Mössbauer splittings were mostly 1.6 to 3 times too large."}, "notes": ["The gradients are for atoms at rest. Vzz is the tensor's principal value of largest size. A coupling is the size of eQVzz/h, for the isotope's tabulated quadrupole moment Q (Stone, IAEA, INDC(NDS)-0833, 2021). A site's number counts its element's sites in the structure's order.", "Spin–orbit coupling is left out, which can move the gradients at and beside Cm. In our tests it moved some heavy elements' by next to nothing, and Bi's in Bi₂Se₃ by over half.", "The gradients are those of the magnetic state, whose order, uneven filling of the orbitals or slight distortion can give a site a gradient or an asymmetry that the structure's symmetry forbids. Where it makes a site's atoms differ, the largest is given. An NQR line leaves out the hyperfine field of that order, which would split it.", "The remaining notes are on the crystal's structure and ground state.", "Nearly all the compounds of Cm from which the hull is built are copies of like elements' compounds, so a missing competing phase is likelier than usual.", "In our tests on ten oxides and oxychlorides of divalent Cu, the gap in r²SCAN with a U missed measured ones by 0.4 eV on average, and was from 1.0 too narrow to 0.4 too wide.", "With spin–orbit coupling a gap in r²SCAN+U is usually too narrow, so it needn't be nearer the real one than the gap without.", "r²SCAN+U can choose the wrong magnetic order, or give one to a crystal that really has none."], "caution": "The crystal's structure or ground state is in some doubt; see the notes after the results.", "values": {"sites": {"Y1": {"Vzz_1e21_V_per_m2": 2.94, "asymmetry": 0.0}, "Y2": {"Vzz_1e21_V_per_m2": 3.51, "asymmetry": 0.0}, "Y3": {"Vzz_1e21_V_per_m2": 2.7, "asymmetry": 0.01}, "Cu1": {"Vzz_1e21_V_per_m2": -4.24, "asymmetry": 0.0, "Vzz_axis": "along c", "isotope": "63Cu", "quadrupole_coupling_size_MHz": 22.6, "highest_NQR_line_MHz": 11.3}, "Cu2": {"Vzz_1e21_V_per_m2": -4.65, "asymmetry": 0.0, "Vzz_axis": "along c", "isotope": "63Cu", "quadrupole_coupling_size_MHz": 24.8, "highest_NQR_line_MHz": 12.4}, "Cm": {"Vzz_1e21_V_per_m2": null}, "O1": {"Vzz_1e21_V_per_m2": 10.4, "asymmetry": 0.13, "isotope": "17O", "quadrupole_coupling_size_MHz": 6.45, "highest_NQR_line_MHz": 1.93}, "O2": {"Vzz_1e21_V_per_m2": 0.47, "asymmetry": 0.19, "isotope": "17O", "quadrupole_coupling_size_MHz": 0.294, "highest_NQR_line_MHz": 0.088}, "O3": {"Vzz_1e21_V_per_m2": 10.6, "asymmetry": 0.25, "isotope": "17O", "quadrupole_coupling_size_MHz": 6.55, "highest_NQR_line_MHz": 1.94}, "O4": {"Vzz_1e21_V_per_m2": 0.78, "asymmetry": 0.21, "isotope": "17O", "quadrupole_coupling_size_MHz": 0.484, "highest_NQR_line_MHz": 0.144}}}, "structure": {"cell": {"a": 3.87, "c": 11.754}, "sites": [["Y", "1a", 0, 0, 0], ["Y", "1a", 0, 0, 0.298], ["Y", "1b", 0.5, 0.5, 0.4926], ["Cu", "1a", 0, 0, 0.6401], ["Cu", "1b", 0.5, 0.5, 0.148], ["Cm", "1b", 0.5, 0.5, 0.7964], ["O", "2c", 0.5, 0, 0.1475], ["O", "2c", 0.5, 0, 0.3945], ["O", "2c", 0.5, 0, 0.6395], ["O", "2c", 0.5, 0, 0.902]], "relaxed_in": "r²SCAN+U (U = 3 eV on Cu)", "starting_structure": "a guess, made by putting other elements into another crystal's structure, with its cell estimated from like compounds, by learned potentials and a fit to DFT's volumes"}, "ground_state": {"method": "r²SCAN+U", "program": "dft", "energy_above_hull_meV_per_atom": 30, "magnetic_order": "antiferromagnetic"}, "notes_on_the_results": {"notes": ["In 10²¹ V/m², Vzz comes out as +0.83 (asymmetry 0.17) at Cm. That isn't given as a value, since the f shell may be partly filled, and this calculation can't be relied on for which of its orbitals are filled.", "By Löwdin's projections, Cu1's d orbitals hold 9.34 electrons, and dxy + dx²−y² − (dxz + dyz)/2 − dz² is −0.52, with z along the axis of Vzz; Cu2's d orbitals hold 9.34 electrons, and dxy + dx²−y² − (dxz + dyz)/2 − dz² is −0.53, with z along the axis of Vzz. These counts move charge from anions to cations, so they compare only between sites with like neighbours, and to about 0.03 electron. A positive imbalance makes Vzz more positive, but uneven p orbitals, which aren't counted, often outweigh it.", "The remaining notes are on the crystal's structure and ground state.", "The electrons with a U may settle in several states, and this is the lowest that a search found in this cell."]}, "run_times": {"this_property": ["r²SCAN+U single point with electric field gradients (28 atoms, 100 k-points, spin-polarised): 68 s on 16 vCPUs (Intel Xeon).", "r²SCAN+U single point (28 atoms, 100 k-points, spin-polarised): 79 s on 16 vCPUs (Intel Xeon).", "Together these used 39 vCPU-minutes."]}}